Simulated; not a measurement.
{"formula": "BaMnP2S8", "space_group": "P-3", "property": "Bader charges", "method": {"name": "r²SCAN, with Bader's analysis of the density", "program": "our DFT code", "known_error": "In our tests on over 100 crystals, our DFT code's and VASP's mean charges of an element differed by 0.01 e in the median, and by about 0.3 e at most, in perchlorates, where our DFT code's match a calculation with all the electrons."}, "notes": ["Sites are numbered by element in the order of the structure's list, and are given only where an element's atoms differ by 0.05 e or more.", "A Bader charge is not an oxidation state: in a salt it's usually smaller, and in an alloy it also counts how the atoms share the space.", "Our own script averages the atoms' charges, and gives any maximum of the density on a bond between two like atoms of a non-metal or metalloid to those atoms.", "The remaining notes are on the crystal's structure and ground state.", "r²SCAN can choose the wrong magnetic order, or give one to a crystal that really has none."], "caution": "The crystal's structure or ground state is in some doubt; see the notes after the results.", "structure": {"cell": {"a": 5.882, "c": 8.662}, "sites": [["Ba", "1a", 0, 0, 0], ["Mn", "1b", 0, 0, 0.5], ["P", "2d", "1/3", "2/3", 0.2726], ["S", "2d", "1/3", "2/3", 0.0418], ["S", "6g", 0.0026, 0.3217, 0.6657]], "relaxed_in": "r²SCAN", "starting_structure": "a calculated one from the Alexandria database"}, "values": {"mean_charges_e": {"Ba": 1.56, "Mn": 1.34, "P": 1.51, "S": -0.74}, "charges_of_unlike_sites_e": {"S1": -0.92, "S2": -0.68}, "mean_basin_volumes_Å3": {"Ba": 26.4, "Mn": 9.5, "P": 10.7, "S": 25.3}}, "ground_state": {"method": "r²SCAN", "program": "our DFT code", "energy_above_hull_meV_per_atom": 98, "magnetic_order": "ferromagnetic", "kind_of_order_is_decided_in_this_method": false}, "notes_on_the_results": {"notes": ["The remaining notes are on the crystal's structure and ground state.", "The magnetic order is undecided, since the lowest states are too close to rank with confidence.", "The gap depends on the order: in r²SCAN and on the same k-points, another state, with opposed spins and no net moment, has a gap that is 0.06 eV wider.", "Without a U, the gap in r²SCAN of a compound with moments on an open d shell can be several times too narrow."]}, "run_times": {"this_property": ["Our DFT code, r²SCAN single point with Bader charges (12 atoms, 192 k-points, spin-polarised): 19 s on 16 vCPUs (AMD EPYC)."]}}